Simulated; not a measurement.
{"formula": "AgCuHgGeSe4", "space_group": "I-4", "property": "Seebeck coefficient against doping and temperature", "of": {"carriers": "holes"}, "method": {"name": "Boltzmann equation at a constant relaxation time, on HSE06's bands with spin–orbit coupling, as our own script fitted them to its levels and r²SCAN's", "program": "The DFT code and BoltzTraP2 26.3.1", "known_error": "In our tests on five undoped semimetals at 300 K, it had the wrong sign in two, and missed the measured coefficients by 8 to 79 μV/K, while it gave another, Fe₂VAl, a false gap of about 1 eV. In later tests with the DFT code on ScAs and WSi₂, whose bands overlap by over 1 eV, it had the right signs, and missed their small coefficients by up to 7 μV/K. In our tests on 16 doped crystals with gaps under 1 eV in r²SCAN, it missed 66 measured coefficients by 20 μV/K in the median, and nine in ten by under 70."}, "notes": ["BoltzTraP2 interpolated the bands from 227 k-points that symmetry leaves distinct, and misses further points near the edges by about 1 meV.", "The undoped values hang on the gap, and the coefficient above all on the assumption that electrons and holes have the same relaxation time. At 300 K they hold only for a perfect crystal, since a real one's defects can outnumber so few carriers.", "Each mass is that of one parabolic band with as many holes and the same conductivity or Seebeck coefficient. Those are of the holes alone, and count the undoped crystal's own among them.", "The values without an axis are for grains of all orientations side by side.", "While one sign of carrier conducts, the coefficient depends on how the relaxation time changes with energy, and not on its length. The second set of values has scattering in proportion to the density of states, which in doped crystals missed measurements by more, nearly always falling short, and sometimes had the wrong sign.", "Doping only moves the Fermi level in the static crystal's bands, which is crude at 10²¹ per cm³. Phonon drag and polarons are left out, and whether the crystal can be so doped or so heated isn't calculated.", "The remaining notes are on the crystal's structure and ground state.", "r²SCAN+rVV10 puts Cu's and Ag's filled d levels too high, so such a compound's gap is typically 0.6 to 1.1 eV too narrow, and can close."], "caution": "Some of these results are doubtful; see the notes after them.", "values": {"seebeck_coefficient_microvolt_per_K": null}, "structure": {"cell": {"a": 5.894, "c": 11.236}, "sites": [["Ag", "2a", 0, 0, 0], ["Cu", "2b", 0, 0, 0.5], ["Hg", "2c", 0, 0.5, 0.25], ["Ge", "2d", 0, 0.5, 0.75], ["Se", "8g", 0.2117, 0.2559, 0.6209]], "relaxed_in": "r²SCAN+rVV10", "starting_structure": "a calculated one from the Open Quantum Materials Database"}, "ground_state": {"method": "r²SCAN+rVV10", "program": "dft", "energy_above_hull_meV_per_atom": 12, "magnetic_order": "none"}, "notes_on_the_results": {"notes": ["The fit to HSE06's levels misses by more than our check allows. So the figures are only a guide, and aren't counted as this crystal's values.", "The bands are r²SCAN's, corrected by a fit to HSE06's own levels at 59 k-points. Near the edges the fit misses a point that is left out of it by about 40 meV, on average.", "The bands have a gap of 0.38 eV, against next to no gap or overlap in r²SCAN with spin–orbit coupling. HSE06 was made self-consistent on a thin k-mesh, which can widen a narrow gap by about 0.05 eV.", "Within 0.3 eV of their top, the valence bands have maxima at Γ (one valley), at a point near k = (0.04, 0, 0.01) (one valley, 0.09 eV lower) and at Γ (one valley, 0.22 eV lower). Here k is in the reciprocal axes of the conventional cell. Near the valence band's top the fit misses one of HSE06's own levels by 107 meV, so a valley there may be only the fit's, and the holes' masses and coefficients may be well off. Valleys with a barrier of under 15 meV between them count as one.", "If the real crystal has a gap, even HSE06 may leave it too narrow or closed, since the structure was relaxed without one, which can move the bonds that set it.", "The undoped crystal's own electrons and holes change the coefficient by 10 μV/K or more up to 10¹⁸ per cm³ at 600 K and up to 10¹⁹ at 900 K, and the second set's often at heavier doping and lower temperature too. Those values, of which some even have their sign reversed, hang on the gap, and on giving electrons and holes the same relaxation time.", "The highest power factor is sought among the dopings of 10¹⁷ to 10²¹ per cm³ that give the coefficient the carriers' own sign, and leave the Fermi level within 0.5 eV of the gap. At 900 K it is still rising at one of those limits."]}, "run_times": {"this_property": ["r²SCAN single point, 2 runs (8 atoms): 29 s (432 k-points) and 31 s (4×4×4 k-mesh) on 4 vCPUs (AMD EPYC).", "r²SCAN single point with band energies, 2 runs (8 atoms, 245 k-points): 14 s (bands at 150 k-points) and 39 s (bands at 542 k-points) on 16 vCPUs (AMD EPYC).", "r²SCAN single point with band energies (8 atoms, 245 k-points, bands at 3 k-points): 27 s on 4 vCPUs (AMD EPYC).", "r²SCAN+SOC single point with band energies, 8 runs (8 atoms, 245 k-points): from 25 s (bands at 6 k-points) to 46 s (bands at 66 k-points) on 16 vCPUs (AMD EPYC), summing to 4.8 min.", "Gaussian-process model of a hybrid's correction to the bands, 5 runs: 1 to 2 s each on 4 vCPUs (AMD EPYC), summing to 6 s.", "HSE06+SOC single point with band energies, 4 runs (8 atoms, 16 k-points, light settings): from 2.4 min (bands at 12 k-points) to 3.9 min (bands at 18 k-points) on 16 vCPUs (AMD EPYC), summing to 11 min.", "BoltzTraP2, band interpolation and Boltzmann transport (8 atoms, 8 bands, 227 irreducible k-points): 7 s on 4 vCPUs (AMD EPYC).", "BoltzTraP2, band interpolation and search for valleys (8 atoms, 8 bands, 227 irreducible k-points): 8 s on 4 vCPUs (AMD EPYC).", "Together these used 4.7 vCPU-hours."]}}